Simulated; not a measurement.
{"material": "amorphous Hf₀.₈Si₀.₂O₁.₄₅N₀.₃₆ on SiGe", "family": "amorphous insulators on silicon, germanium and other cubic channels", "design": {"channel": "SiGe", "host": "Hf", "guest": "Si", "share": 0.2, "nitrogen": 0.2}, "what": "one periodic stack of amorphous Hf₀.₈Si₀.₂O₁.₄₅N₀.₃₆ and SiGe(001), with two interfaces", "formula": "Hf36Ge44N20O76Si53", "method": "A stack is periodic, with two abrupt interfaces on SiGe(001), and has no native oxide, interlayer, hydrogen or fixed charge. The insulator has just enough extra anions to take the electrons of the faces' cut bonds. The channel is an unstrained, ordered cell of eight atoms, and not a random alloy. The insulator was melted and quenched between the faces by the learned potential PET-MAD, with every mass set to 25 u, under restraints that keep the channel whole, its back bonds free of anions, the anions apart and the film unpolarised. Then r²SCAN relaxed it for up to about eight steps at one k-point, with the channel's inner planes held, and lined up the two sides by the potentials at their atoms. The insulator's edges are medians over 6 cells of the glass alone, which PET-MAD quenched and r²SCAN relaxed. They are from PBE0 with 1/ε∞ of exact exchange, in one snapshot of PET-MAD's zero-point and 300 K vibrations. The channel's edges are HSE06's at r²SCAN's lattice, with the valence edge raised as spin–orbit coupling raises r²SCAN's. The code is our DFT code, but for the channel's lattice and spin–orbit shift and the glass's ε∞, which are VASP's.", "check_against_measurements": {"summary": "This method failed its check, against internal photoemission from one group on 12 channels and photoemission from seven groups on silicon. Between channels, a change in the insulator's conduction edge over the channel's valence edge was 0.68 eV off (root mean square), where 0.5 was allowed and predicting no change gives 0.70. A change of insulator was 0.69 eV off for electrons, against 0.64, and 0.87 for holes, against 0.92. Without silica, both were about twice as far off as predicting no change. Against internal photoemission, the conduction edges of insulators other than silica lay 0.5 eV too low on silicon, on average, and 0.5 eV too high on germanium. Barriers for holes were 0.7 eV too high on average, and Al₂O₃'s and HfO₂'s on silicon 0.9 to 2.3 eV too high. Nine of the alloy channels weren't compared, SiGe among them. The channel's gap, which the barrier for electrons subtracts, is unchecked, as are the density, the permittivity and the bonds.", "properties": {}}, "caveats": ["The potential feels no long-range field, and it sets where the ions near the interface end up, and so the interface's dipole. Melting eight pairs again in r²SCAN moved their mean barriers by up to 0.7 eV, and the standard errors leave that out.", "A stack has a gap if r²SCAN gives it over 0.3 eV at its one k-point. The others are averaged in, and the mean is unsound if they are the majority.", "By our own rule, a cell is partly crystallised if its cations' strongest Bragg peak is over half a perfect crystal's. Glassy ones have 0.15 to 0.4 of it, and some lie between.", "The hybrid's gaps of these glasses can miss those of real films by about 2 eV either way. Silica's is 9.9 eV against a measured 8.9 (Afanas'ev and Stesmans, 2000)."], "this_stack": {"electron_barrier_ev": 1.797, "hole_barrier_ev": 2.613, "r2scan_gap_at_one_k_point_ev": 0.09}, "mean_of_all_stacks": {"electron_barrier_ev": 2.209, "hole_barrier_ev": 2.201, "percent_with_a_gap": 60.0}, "partly_crystallised": false, "strongest_bragg_peak_of_the_cations": 0.274, "mean_atom_of_the_channel_faces": {"bonds_to_insulator_anions": 2.062, "bonds_to_insulator_cations": 0.062, "bonds_along_the_face": 0.0, "share_with_under_four_bonds": 0.062}, "largest_force_left_ev_angstrom": 0.059, "quench_ps": 13.8, "structure_from_learned_potential": {"lattice_angstrom": [[11.106, 0.0, 0.0], [0.0, 11.106, 0.0], [0.0, 0.0, 31.914]], "sites_fractional": [["Si", 0.9618, 0.9916, 0.441], ["Ge", 0.2506, 0.2546, 0.4344], ["Si", 0.0363, 0.5056, 0.4317], ["Ge", 0.2266, 0.7331, 0.4273], ["Si", 0.5517, 0.0208, 0.4416], ["Ge", 0.7335, 0.2314, 0.4349], ["Si", 0.5116, 0.5284, 0.4413], ["Ge", 0.7599, 0.7747, 0.4418], ["Si", 0.1236, 0.3675, 0.3858], ["Ge", 0.3977, 0.126, 0.398], ["Si", 0.1133, 0.8934, 0.3964], ["Ge", 0.3773, 0.6192, 0.3873], ["Si", 0.6157, 0.3818, 0.3977], ["Ge", 0.8764, 0.1255, 0.3901], ["Si", 0.631, 0.883, 0.3912], ["Ge", 0.8799, 0.6239, 0.3984], ["Si", 0.9999, 0.2459, 0.3463], ["Ge", 0.2537, 0.007, 0.3525], ["Si", 0.0014, 0.7537, 0.3516], ["Ge", 0.2469, 0.4973, 0.3453], ["Si", 0.5042, 0.2538, 0.3504], ["Ge", 0.7493, 0.0028, 0.3464], ["Si", 0.5061, 0.7524, 0.3485], ["Ge", 0.747, 0.5032, 0.3523], ["Si", 0.1223, 0.125, 0.3045], ["Ge", 0.3778, 0.375, 0.3045], ["Si", 0.1223, 0.625, 0.3045], ["Ge", 0.3778, 0.875, 0.3045], ["Si", 0.6223, 0.125, 0.3045], ["Ge", 0.8778, 0.375, 0.3045], ["Si", 0.6223, 0.625, 0.3045], ["Ge", 0.8778, 0.875, 0.3045], ["Si", 0.0027, 0.0, 0.261], ["Ge", 0.2472, 0.25, 0.261], ["Si", 0.0027, 0.5, 0.261], ["Ge", 0.2472, 0.75, 0.261], ["Si", 0.5027, 0.0, 0.261], ["Ge", 0.7472, 0.25, 0.261], ["Si", 0.5027, 0.5, 0.261], ["Ge", 0.7472, 0.75, 0.261], ["Si", 0.1223, 0.375, 0.2175], ["Ge", 0.3778, 0.125, 0.2175], ["Si", 0.1223, 0.875, 0.2175], ["Ge", 0.3778, 0.625, 0.2175], ["Si", 0.6223, 0.375, 0.2175], ["Ge", 0.8778, 0.125, 0.2175], ["Si", 0.6223, 0.875, 0.2175], ["Ge", 0.8778, 0.625, 0.2175], ["Si", 0.0027, 0.25, 0.174], ["Ge", 0.2472, 0.0, 0.174], ["Si", 0.0027, 0.75, 0.174], ["Ge", 0.2472, 0.5, 0.174], ["Si", 0.5027, 0.25, 0.174], ["Ge", 0.7472, 0.0, 0.174], ["Si", 0.5027, 0.75, 0.174], ["Ge", 0.7472, 0.5, 0.174], ["Si", 0.1223, 0.125, 0.1305], ["Ge", 0.3778, 0.375, 0.1305], ["Si", 0.1223, 0.625, 0.1305], ["Ge", 0.3778, 0.875, 0.1305], ["Si", 0.6223, 0.125, 0.1305], ["Ge", 0.8778, 0.375, 0.1305], ["Si", 0.6223, 0.625, 0.1305], ["Ge", 0.8778, 0.875, 0.1305], ["Si", 0.01, 0.998, 0.0872], ["Ge", 0.2501, 0.2455, 0.0836], ["Si", 0.0051, 0.5035, 0.0841], ["Ge", 0.2496, 0.7491, 0.086], ["Si", 0.5087, 0.9958, 0.0887], ["Ge", 0.7508, 0.2471, 0.0895], ["Si", 0.5053, 0.4994, 0.0874], ["Ge", 0.7491, 0.7483, 0.0832], ["Si", 0.1298, 0.3799, 0.0397], ["Ge", 0.3907, 0.1121, 0.0431], ["Si", 0.1117, 0.8611, 0.0416], ["Ge", 0.3967, 0.6343, 0.0441], ["Si", 0.6283, 0.3707, 0.0471], ["Ge", 0.8834, 0.127, 0.0472], ["Si", 0.629, 0.8867, 0.0413], ["Ge", 0.8845, 0.6294, 0.0365], ["Si", 0.9753, 0.2757, 0.0028], ["Ge", 0.284, 0.9512, 0.0024], ["Si", 0.0097, 0.7059, 0.9766], ["Ge", 0.2542, 0.5279, 0.9989], ["Si", 0.5433, 0.2199, 0.0049], ["Ge", 0.763, 0.0109, 0.9961], ["Si", 0.4961, 0.7773, 0.9949], ["Ge", 0.7557, 0.4742, 0.9963], ["O", 0.4975, 0.6642, 0.691], ["Hf", 0.6775, 0.8361, 0.5596], ["O", 0.9655, 0.3718, 0.7197], ["N", 0.6633, 0.1053, 0.4655], ["Si", 0.3545, 0.3932, 0.8511], ["O", 0.3138, 0.7321, 0.4768], ["Hf", 0.2817, 0.6913, 0.9307], ["Hf", 0.3028, 0.7742, 0.8228], ["Hf", 0.4959, 0.7532, 0.4831], ["O", 0.141, 0.9472, 0.5327], ["N", 0.1899, 0.4899, 0.6323], ["O", 0.9072, 0.6684, 0.9401], ["O", 0.9595, 0.0768, 0.4845], ["N", 0.1379, 0.6076, 0.4481], ["Hf", 0.4932, 0.4222, 0.9253], ["O", 0.8933, 0.923, 0.835], ["Hf", 0.2733, 0.5367, 0.4876], ["O", 0.0353, 0.8406, 0.9517], ["O", 0.6484, 0.132, 0.9887], ["Hf", 0.2346, 0.3521, 0.5847], ["N", 0.0442, 0.4503, 0.7911], ["O", 0.0671, 0.3034, 0.5502], ["O", 0.6487, 0.2956, 0.8947], ["O", 0.7329, 0.3733, 0.726], ["Hf", 0.3067, 0.5857, 0.6764], ["O", 0.0209, 0.1853, 0.823], ["Si", 0.6251, 0.1602, 0.8763], ["Hf", 0.8595, 0.4746, 0.7636], ["Hf", 0.7513, 0.4582, 0.6114], ["O", 0.7545, 0.088, 0.88], ["O", 0.3516, 0.3032, 0.8112], ["Si", 0.5691, 0.6711, 0.6433], ["Hf", 0.1132, 0.1205, 0.5277], ["O", 0.7226, 0.7557, 0.7984], ["Si", 0.7691, 0.9489, 0.8628], ["Hf", 0.7992, 0.1123, 0.5188], ["O", 0.6427, 0.9393, 0.8379], ["N", 0.4795, 0.1786, 0.7442], ["N", 0.7022, 0.596, 0.8685], ["O", 0.9683, 0.6387, 0.7538], ["O", 0.9486, 0.4422, 0.8829], ["O", 0.4816, 0.7028, 0.7999], ["O", 0.2126, 0.2872, 0.7234], ["Hf", 0.7738, 0.4285, 0.8792], ["O", 0.814, 0.2586, 0.561], ["Hf", 0.38, 0.128, 0.7999], ["O", 0.5372, 0.4425, 0.7696], ["O", 0.2787, 0.0869, 0.8585], ["O", 0.8559, 0.5508, 0.5111], ["Si", 0.4077, 0.7833, 0.5872], ["O", 0.5054, 0.7702, 0.5469], ["Hf", 0.3529, 0.1416, 0.9111], ["Hf", 0.9199, 0.3809, 0.5199], ["O", 0.426, 0.9212, 0.6027], ["O", 0.7702, 0.0944, 0.6638], ["Si", 0.1067, 0.5693, 0.7612], ["N", 0.7525, 0.4033, 0.8127], ["O", 0.1859, 0.1666, 0.4748], ["Hf", 0.8475, 0.2302, 0.7028], ["O", 0.8127, 0.2796, 0.4832], ["O", 0.3978, 0.9295, 0.8023], ["N", 0.3615, 0.536, 0.9509], ["Hf", 0.3768, 0.2646, 0.6978], ["O", 0.9082, 0.5261, 0.5864], ["O", 0.7138, 0.5867, 0.7534], ["O", 0.636, 0.7843, 0.6195], ["N", 0.9368, 0.0477, 0.5687], ["O", 0.0258, 0.1967, 0.9639], ["O", 0.4798, 0.93, 0.4727], ["Hf", 0.3365, 0.0742, 0.6174], ["O", 0.9584, 0.6871, 0.8387], ["O", 0.7741, 0.3117, 0.6434], ["O", 0.6373, 0.483, 0.5665], ["O", 0.0226, 0.4142, 0.4719], ["O", 0.2339, 0.0477, 0.9545], ["Hf", 0.1163, 0.3707, 0.6778], ["O", 0.3089, 0.3785, 0.4629], ["N", 0.9808, 0.1316, 0.7328], ["O", 0.2158, 0.9835, 0.6446], ["O", 0.4341, 0.4315, 0.6895], ["Hf", 0.0692, 0.5339, 0.8519], ["O", 0.519, 0.0915, 0.9019], ["O", 0.0555, 0.927, 0.7777], ["Si", 0.9912, 0.9781, 0.7339], ["O", 0.995, 0.2445, 0.6486], ["O", 0.4732, 0.284, 0.9664], ["N", 0.2533, 0.5135, 0.5496], ["Hf", 0.0021, 0.8062, 0.8844], ["O", 0.8436, 0.7595, 0.5603], ["Hf", 0.5726, 0.8579, 0.7886], ["Hf", 0.1631, 0.6442, 0.591], ["Hf", 0.7275, 0.6782, 0.9238], ["Hf", 0.8943, 0.7905, 0.7858], ["O", 0.2753, 0.7641, 0.5698], ["Hf", 0.599, 0.5133, 0.712], ["Hf", 0.0786, 0.2531, 0.77], ["O", 0.0432, 0.6789, 0.5433], ["O", 0.155, 0.8583, 0.8485], ["Si", 0.1413, 0.8602, 0.6569], ["N", 0.4416, 0.646, 0.6122], ["N", 0.3641, 0.8317, 0.9733], ["O", 0.2398, 0.7497, 0.6653], ["O", 0.0348, 0.0066, 0.8927], ["N", 0.6865, 0.4969, 0.9444], ["O", 0.7189, 0.1571, 0.7432], ["N", 0.3638, 0.3121, 0.8963], ["Hf", 0.6137, 0.5737, 0.8129], ["O", 0.6915, 0.0068, 0.5536], ["O", 0.6845, 0.7876, 0.4953], ["Hf", 0.009, 0.8757, 0.5636], ["O", 0.5882, 0.6571, 0.4382], ["O", 0.0632, 0.9087, 0.6962], ["O", 0.8753, 0.3674, 0.9847], ["O", 0.4649, 0.1304, 0.661], ["N", 0.0627, 0.8014, 0.6167], ["O", 0.5721, 0.1788, 0.8276], ["O", 0.4128, 0.3565, 0.5825], ["Hf", 0.0522, 0.0265, 0.9514], ["Hf", 0.4629, 0.5109, 0.5607], ["N", 0.4662, 0.5468, 0.494], ["O", 0.8631, 0.9057, 0.739], ["Si", 0.9063, 0.629, 0.549], ["O", 0.5806, 0.9236, 0.7307], ["O", 0.1873, 0.6557, 0.7931], ["O", 0.2373, 0.4769, 0.8541], ["O", 0.3622, 0.7365, 0.8772], ["O", 0.2101, 0.1163, 0.7813], ["O", 0.1252, 0.6703, 0.8951], ["O", 0.5894, 0.7375, 0.9583], ["O", 0.8806, 0.8799, 0.4585], ["Hf", 0.108, 0.0327, 0.8292], ["Hf", 0.6295, 0.2883, 0.7787], ["N", 0.1786, 0.5318, 0.7164], ["Hf", 0.6027, 0.0747, 0.7037], ["O", 0.4815, 0.4752, 0.8565], ["O", 0.2526, 0.1594, 0.5693], ["N", 0.1481, 0.6438, 0.9794], ["Hf", 0.8704, 0.1654, 0.6138], ["N", 0.6736, 0.5618, 0.6541], ["O", 0.2588, 0.2576, 0.6452], ["O", 0.7982, 0.8473, 0.899]]}, "structure_after_r2scan": {"lattice_angstrom": [[11.106, 0.0, 0.0], [0.0, 11.106, 0.0], [0.0, 0.0, 31.914]], "sites_fractional": [["Si", 0.9531, 0.9914, 0.4395], ["Ge", 0.2391, 0.2542, 0.4342], ["Si", 0.026, 0.5087, 0.4291], ["Ge", 0.2184, 0.7316, 0.427], ["Si", 0.5393, 0.0171, 0.439], ["Ge", 0.7212, 0.2253, 0.4333], ["Si", 0.5032, 0.5276, 0.4414], ["Ge", 0.7496, 0.7763, 0.4411], ["Si", 0.1166, 0.3669, 0.3853], ["Ge", 0.3892, 0.1296, 0.3977], ["Si", 0.1093, 0.8932, 0.3967], ["Ge", 0.3701, 0.6195, 0.3875], ["Si", 0.6097, 0.3805, 0.3976], ["Ge", 0.8693, 0.1265, 0.3892], ["Si", 0.6239, 0.8811, 0.3899], ["Ge", 0.87, 0.6266, 0.3978], ["Si", 0.9966, 0.2437, 0.3456], ["Ge", 0.2503, 0.0053, 0.3521], ["Si", 0.998, 0.7532, 0.3516], ["Ge", 0.2439, 0.4938, 0.3452], ["Si", 0.5004, 0.2525, 0.3499], ["Ge", 0.7462, 0.9993, 0.3458], ["Si", 0.5028, 0.7491, 0.348], ["Ge", 0.7435, 0.5009, 0.3518], ["Si", 0.1223, 0.125, 0.3045], ["Ge", 0.3778, 0.375, 0.3045], ["Si", 0.1223, 0.625, 0.3045], ["Ge", 0.3778, 0.875, 0.3045], ["Si", 0.6223, 0.125, 0.3045], ["Ge", 0.8778, 0.375, 0.3045], ["Si", 0.6223, 0.625, 0.3045], ["Ge", 0.8778, 0.875, 0.3045], ["Si", 0.0027, 0.0, 0.261], ["Ge", 0.2472, 0.25, 0.261], ["Si", 0.0027, 0.5, 0.261], ["Ge", 0.2472, 0.75, 0.261], ["Si", 0.5027, 0.0, 0.261], ["Ge", 0.7472, 0.25, 0.261], ["Si", 0.5027, 0.5, 0.261], ["Ge", 0.7472, 0.75, 0.261], ["Si", 0.1223, 0.375, 0.2175], ["Ge", 0.3778, 0.125, 0.2175], ["Si", 0.1223, 0.875, 0.2175], ["Ge", 0.3778, 0.625, 0.2175], ["Si", 0.6223, 0.375, 0.2175], ["Ge", 0.8778, 0.125, 0.2175], ["Si", 0.6223, 0.875, 0.2175], ["Ge", 0.8778, 0.625, 0.2175], ["Si", 0.0027, 0.25, 0.174], ["Ge", 0.2472, 0.0, 0.174], ["Si", 0.0027, 0.75, 0.174], ["Ge", 0.2472, 0.5, 0.174], ["Si", 0.5027, 0.25, 0.174], ["Ge", 0.7472, 0.0, 0.174], ["Si", 0.5027, 0.75, 0.174], ["Ge", 0.7472, 0.5, 0.174], ["Si", 0.1223, 0.125, 0.1305], ["Ge", 0.3778, 0.375, 0.1305], ["Si", 0.1223, 0.625, 0.1305], ["Ge", 0.3778, 0.875, 0.1305], ["Si", 0.6223, 0.125, 0.1305], ["Ge", 0.8778, 0.375, 0.1305], ["Si", 0.6223, 0.625, 0.1305], ["Ge", 0.8778, 0.875, 0.1305], ["Si", 0.0049, 0.9992, 0.0874], ["Ge", 0.2489, 0.2449, 0.0839], ["Si", 0.004, 0.5027, 0.0838], ["Ge", 0.2506, 0.7462, 0.0866], ["Si", 0.5071, 0.9951, 0.0882], ["Ge", 0.7481, 0.2489, 0.09], ["Si", 0.5041, 0.4984, 0.0876], ["Ge", 0.7471, 0.7489, 0.0833], ["Si", 0.1257, 0.375, 0.0397], ["Ge", 0.3853, 0.1102, 0.0427], ["Si", 0.1179, 0.8661, 0.0441], ["Ge", 0.393, 0.6297, 0.0437], ["Si", 0.6219, 0.3665, 0.0465], ["Ge", 0.878, 0.1268, 0.048], ["Si", 0.6253, 0.8834, 0.0408], ["Ge", 0.8778, 0.6257, 0.0362], ["Si", 0.9719, 0.2712, 0.0031], ["Ge", 0.2807, 0.9484, 0.0011], ["Si", 0.9993, 0.6957, 0.9761], ["Ge", 0.247, 0.5236, 0.9995], ["Si", 0.5376, 0.215, 0.0041], ["Ge", 0.7584, 0.0106, 0.9969], ["Si", 0.4904, 0.7723, 0.9954], ["Ge", 0.7506, 0.4653, 0.9963], ["O", 0.4774, 0.6577, 0.6909], ["Hf", 0.6655, 0.8309, 0.5605], ["O", 0.9481, 0.3617, 0.7187], ["N", 0.6528, 0.0977, 0.4629], ["Si", 0.3404, 0.3842, 0.8509], ["O", 0.3063, 0.7294, 0.476], ["Hf", 0.2726, 0.6856, 0.931], ["Hf", 0.2859, 0.7658, 0.8228], ["Hf", 0.487, 0.753, 0.4826], ["O", 0.1259, 0.938, 0.5279], ["N", 0.1822, 0.4794, 0.6329], ["O", 0.8994, 0.6595, 0.9385], ["O", 0.9484, 0.0773, 0.4823], ["N", 0.1282, 0.607, 0.4473], ["Hf", 0.4817, 0.4148, 0.9249], ["O", 0.8739, 0.9138, 0.8354], ["Hf", 0.2609, 0.5371, 0.4886], ["O", 0.0236, 0.8333, 0.9535], ["O", 0.645, 0.1311, 0.9867], ["Hf", 0.2233, 0.3469, 0.5836], ["N", 0.0263, 0.4426, 0.7905], ["O", 0.058, 0.2976, 0.5471], ["O", 0.6339, 0.2861, 0.8932], ["O", 0.7141, 0.3653, 0.7251], ["Hf", 0.2901, 0.5737, 0.6778], ["O", 0.0047, 0.1766, 0.8226], ["Si", 0.6097, 0.1498, 0.8761], ["Hf", 0.8426, 0.4662, 0.7629], ["Hf", 0.7379, 0.4558, 0.6126], ["O", 0.7383, 0.0772, 0.88], ["O", 0.3402, 0.2935, 0.8112], ["Si", 0.55, 0.6633, 0.6437], ["Hf", 0.1056, 0.1119, 0.5258], ["O", 0.7074, 0.7496, 0.7972], ["Si", 0.7519, 0.937, 0.8641], ["Hf", 0.7868, 0.1055, 0.5175], ["O", 0.6232, 0.9225, 0.8409], ["N", 0.4641, 0.1683, 0.744], ["N", 0.6891, 0.5844, 0.8683], ["O", 0.95, 0.6316, 0.7538], ["O", 0.9365, 0.4324, 0.882], ["O", 0.4652, 0.6918, 0.7993], ["O", 0.1963, 0.2781, 0.7226], ["Hf", 0.762, 0.4167, 0.879], ["O", 0.8032, 0.2502, 0.5594], ["Hf", 0.3653, 0.118, 0.8006], ["O", 0.5197, 0.4316, 0.7702], ["O", 0.2657, 0.0812, 0.8596], ["O", 0.8445, 0.5306, 0.5246], ["Si", 0.3966, 0.781, 0.5859], ["O", 0.4949, 0.768, 0.546], ["Hf", 0.3403, 0.1359, 0.9125], ["Hf", 0.911, 0.3672, 0.5171], ["O", 0.4153, 0.9188, 0.6014], ["O", 0.7551, 0.0872, 0.6624], ["Si", 0.0875, 0.5619, 0.7611], ["N", 0.7375, 0.3929, 0.8121], ["O", 0.1741, 0.1564, 0.4716], ["Hf", 0.83, 0.2208, 0.7017], ["O", 0.7975, 0.2717, 0.4816], ["O", 0.3796, 0.9197, 0.8027], ["N", 0.3526, 0.5304, 0.9506], ["Hf", 0.3607, 0.2543, 0.6979], ["O", 0.8923, 0.5491, 0.6025], ["O", 0.6961, 0.5775, 0.7538], ["O", 0.6204, 0.7753, 0.62], ["N", 0.9276, 0.0444, 0.5652], ["O", 0.0202, 0.1893, 0.9645], ["O", 0.4666, 0.9263, 0.4699], ["Hf", 0.3249, 0.0709, 0.6173], ["O", 0.9457, 0.6802, 0.8387], ["O", 0.7647, 0.3057, 0.6422], ["O", 0.6243, 0.4811, 0.5673], ["O", 0.9986, 0.4183, 0.4681], ["O", 0.2207, 0.038, 0.9542], ["Hf", 0.0995, 0.36, 0.6769], ["O", 0.2855, 0.3761, 0.466], ["N", 0.9661, 0.124, 0.7319], ["O", 0.2116, 0.9766, 0.6469], ["O", 0.4143, 0.4225, 0.6908], ["Hf", 0.0556, 0.527, 0.8519], ["O", 0.5034, 0.0822, 0.9017], ["O", 0.0403, 0.9234, 0.779], ["Si", 0.9791, 0.9704, 0.7345], ["O", 0.9827, 0.234, 0.6467], ["O", 0.4642, 0.2754, 0.9653], ["N", 0.2422, 0.512, 0.5509], ["Hf", 0.9879, 0.7965, 0.8851], ["O", 0.8308, 0.7559, 0.5606], ["Hf", 0.5551, 0.8475, 0.79], ["Hf", 0.1583, 0.6465, 0.5947], ["Hf", 0.7169, 0.6659, 0.9241], ["Hf", 0.8781, 0.7846, 0.7862], ["O", 0.2646, 0.7634, 0.5678], ["Hf", 0.5795, 0.5062, 0.7134], ["Hf", 0.063, 0.2438, 0.77], ["O", 0.0322, 0.6671, 0.5477], ["O", 0.1401, 0.8505, 0.8486], ["Si", 0.1292, 0.8574, 0.6568], ["N", 0.4254, 0.6424, 0.6109], ["N", 0.3584, 0.8264, 0.973], ["O", 0.2187, 0.7354, 0.6606], ["O", 0.0195, 0.9974, 0.8932], ["N", 0.6813, 0.485, 0.9439], ["O", 0.7033, 0.1482, 0.7423], ["N", 0.352, 0.3051, 0.8961], ["Hf", 0.5956, 0.5626, 0.814], ["O", 0.681, 0.0015, 0.5538], ["O", 0.6757, 0.788, 0.495], ["Hf", 0.9955, 0.8706, 0.5609], ["O", 0.5822, 0.6547, 0.4387], ["O", 0.0568, 0.8996, 0.698], ["O", 0.8726, 0.3629, 0.9847], ["O", 0.4521, 0.1234, 0.6611], ["N", 0.0508, 0.8101, 0.615], ["O", 0.5589, 0.1661, 0.8271], ["O", 0.401, 0.3485, 0.5806], ["Hf", 0.0378, 0.018, 0.9518], ["Hf", 0.4514, 0.5049, 0.5603], ["N", 0.4549, 0.5424, 0.4934], ["O", 0.8519, 0.8963, 0.738], ["Si", 0.8966, 0.6228, 0.5586], ["O", 0.5648, 0.9143, 0.7322], ["O", 0.1698, 0.6477, 0.7925], ["O", 0.2229, 0.4675, 0.8525], ["O", 0.3487, 0.7282, 0.8767], ["O", 0.1957, 0.1099, 0.7818], ["O", 0.1137, 0.6617, 0.8953], ["O", 0.5799, 0.7264, 0.9585], ["O", 0.872, 0.879, 0.4566], ["Hf", 0.0952, 0.0266, 0.8308], ["Hf", 0.6141, 0.2786, 0.7785], ["N", 0.1582, 0.5233, 0.716], ["Hf", 0.586, 0.0637, 0.7044], ["O", 0.4665, 0.4673, 0.8558], ["O", 0.2412, 0.1506, 0.568], ["N", 0.1404, 0.6402, 0.9802], ["Hf", 0.8564, 0.1563, 0.6125], ["N", 0.6482, 0.5494, 0.6545], ["O", 0.2462, 0.2477, 0.6442], ["O", 0.7855, 0.8368, 0.9002]]}, "definitions": "The barrier for holes is the channel's valence edge less the insulator's, and that for electrons is the insulator's conduction edge less the channel's. By our own rule, the glass's valence edge passes over one filled level for every 20 anions, which in oxides usually puts it 0.2 to 0.7 eV under the highest, and with nitrogen can put it further. Its conduction edge passes over up to as many empty levels that are spread over fewer than ten atoms.", "run_times": ["r²SCAN and HSE06 on the channel's crystal in our DFT code (8 atoms): 40 s on 16 vCPUs (AMD EPYC).", "melt, quench and vibrations of the glass with PET-MAD, 6 runs (99 atoms): 924 to 2,653 s each on 4 vCPUs (AMD EPYC, Intel Xeon).", "r²SCAN relaxation of the glass in our DFT code, 6 runs (99 atoms): 152 to 981 s each on 16 vCPUs (AMD EPYC, Intel Xeon).", "levels of the glass in our DFT code, once with HSE06 and twice with dielectric-dependent PBE0, 6 runs (99 atoms): 371 to 793 s each on 16 vCPUs (AMD EPYC, Intel Xeon).", "melt and quench of the insulator on the channel with PET-MAD, 10 runs (229 atoms): 506 to 1,579 s each on 16 vCPUs (AMD EPYC, Intel Xeon).", "r²SCAN relaxation of the stack in our DFT code, 10 runs (229 atoms): 292 to 938 s each on 16 vCPUs (AMD EPYC, Intel Xeon)."]}